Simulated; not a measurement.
{"formula": "YRuCuGe2", "space_group": "I-4m2", "property": "Mössbauer parameters", "of": {"nucleus": "99Ru"}, "method": {"name": "r²SCAN", "program": "dft", "known_error": "In our tests its isomer shifts missed 11 measured ones by 0.06 mm/s on average, of a range of 1.9."}, "notes": ["The parameters are for atoms at rest. Velocities are for the γ ray of 89.4 keV. The coupling is eQVzz, for the excited level's tabulated quadrupole moment Q of +231 mb (Stone, IAEA, INDC(NDS)-0833, 2021).", "The hyperfine field rests on the calculated magnetic order, leaves out its orbital and dipolar parts, which can be as large, and isn't given as a value. In our tests on two oxides, with parallel spins, it was 0.9 and 2.9 times the measured one.", "The isomer shift is against Ru metal, from the density at the nucleus by a straight line that is fitted to the measured shifts of 11 sites. Four of those are complex ions, which we calculated in salts of our own choice. We haven't compared this nucleus's calculated couplings with measured ones.", "The gradients are those of the magnetic state, whose order, uneven filling of the orbitals or slight distortion can give a site a gradient or an asymmetry that the structure's symmetry forbids."], "caution": "The crystal's structure or ground state is in some doubt; see the notes after the results.", "structure": {"cell": {"a": 4.049, "c": 10.446}, "sites": [["Y", "2a", 0, 0, 0], ["Ru", "2c", 0, 0.5, 0.25], ["Cu", "2d", 0, 0.5, 0.75], ["Ge", "4e", 0, 0, 0.3796]], "relaxed_in": "r²SCAN", "starting_structure": "a calculated one from the Alexandria database"}, "values": {"sites": {"Ru": {"isomer_shift_mm_per_s": -0.46, "quadrupole_coupling_mm_per_s": -0.4, "Vzz_1e21_V_per_m2": -5.11, "asymmetry": 0.02, "Vzz_axis": "along c", "contact_hyperfine_field_T": null}}}, "ground_state": {"method": "r²SCAN", "program": "dft", "energy_above_hull_meV_per_atom": 95, "magnetic_order": "antiferromagnetic", "kind_of_order_is_decided_in_this_method": false}, "notes_on_the_results": {"notes": ["At Ru the calculation gives a contact hyperfine field of size 5.6 T.", "By Löwdin's projections, Ru's d orbitals hold 7.57 electrons, and dxy + dx²−y² − (dxz + dyz)/2 − dz² is −0.03, with z along the axis of Vzz. These counts move charge from anions to cations, so they compare only between sites with like neighbours, and to about 0.03 electron. A positive imbalance makes Vzz more positive, but uneven p orbitals, which aren't counted, often outweigh it.", "The remaining notes are on the crystal's structure and ground state.", "The magnetic order is undecided, since the lowest states are too close to rank with confidence. Only some starts reach its moments, and DFT often gives such a metal moments that the real one lacks, so this one's may not be real.", "The ground state leaves out spin–orbit coupling, which is strong on Ru, and can change or remove the moments, and with them the order and any gap."]}, "run_times": {"this_property": ["r²SCAN single point with electric field gradients, 2 runs (10 atoms, spin-polarised): 3.5 min (1,152 k-points) and 6.3 min (2,376 k-points) on 16 vCPUs (Intel Xeon).", "r²SCAN single point (10 atoms, 576 k-points, spin-polarised): 2.5 min on 16 vCPUs (Intel Xeon).", "Together these used 3.3 vCPU-hours."]}}